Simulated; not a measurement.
{"formula": "Zr3IrPdAuZn3", "space_group": "P-6", "property": "electric field gradients and quadrupole couplings", "method": {"name": "r²SCAN", "program": "our DFT code", "known_error": "These runs use's own PAW data, which differ from the ground state's."}, "notes": ["The gradients are for atoms at rest. Vzz is the tensor's principal value of largest size. A coupling is the size of eQVzz/h, for the isotope's tabulated quadrupole moment Q (Stone, IAEA, INDC(NDS)-0833, 2021).", "Spin–orbit coupling is left out, which can move the gradients at and beside Ir and Au. In our tests it moved some heavy elements' by next to nothing, and Bi's in Bi₂Se₃ by over half."], "caution": "Some of these results are doubtful; see the notes after them.", "structure": {"cell": {"a": 7.277, "c": 3.434}, "sites": [["Zr", "3j", 0.0633, 0.3207, 0], ["Ir", "1b", 0, 0, 0.5], ["Pd", "1d", "1/3", "2/3", 0.5], ["Au", "1e", "2/3", "1/3", 0], ["Zn", "3k", 0.3953, 0.3379, 0.5]], "relaxed_in": "r²SCAN", "starting_structure": "a calculated one from the Open Quantum Materials Database"}, "values": {"sites": {"Zr": {"Vzz_1e21_V_per_m2": 4.35, "asymmetry": 0.28, "isotope": "91Zr", "quadrupole_coupling_size_MHz": 18.5, "highest_NQR_line_MHz": 5.47}, "Ir": {"Vzz_1e21_V_per_m2": 39.8, "asymmetry": 0.0, "isotope": "191Ir", "quadrupole_coupling_size_MHz": 785, "highest_NQR_line_MHz": 392}, "Pd": {"Vzz_1e21_V_per_m2": 12.8, "asymmetry": 0.0, "isotope": "105Pd", "quadrupole_coupling_size_MHz": 205, "highest_NQR_line_MHz": 61.4}, "Au": {"Vzz_1e21_V_per_m2": 19.0, "asymmetry": 0.0, "Vzz_axis": "along c", "isotope": "197Au", "quadrupole_coupling_size_MHz": 252, "highest_NQR_line_MHz": 126}, "Zn": {"Vzz_1e21_V_per_m2": -2.71, "asymmetry": 0.96, "isotope": "67Zn", "quadrupole_coupling_size_MHz": 7.99, "highest_NQR_line_MHz": 2.13}}}, "ground_state": {"method": "r²SCAN", "program": "our DFT code", "energy_above_hull_meV_per_atom": 0, "magnetic_order": "none"}, "notes_on_the_results": {"notes": ["By Löwdin's projections in our DFT code, Au's d orbitals hold 9.66 electrons, and dxy + dx²−y² − (dxz + dyz)/2 − dz² is −0.06, with z along the axis of Vzz. These counts move charge from anions to cations, so they compare only between sites with like neighbours, and to about 0.03 electron. A positive imbalance makes Vzz more positive, but uneven p orbitals, which aren't counted, often outweigh it.", "The gradient at Pd is what is left of large parts that cancel. In our repeats of gradients over 0.3 × 10²¹ V/m² that passed our other checks, our DFT code's and VASP's sizes differed by over a quarter at 3 of 36 sites of Pd.", "The gradient at Au is less sure than the known error says. Those of linear gold(I) were 11 to 38% too small, and those of square-planar gold(III) up to 1.9 mm/s off, most of all where the measured one is near zero.", "The gradient at Ir is less sure than the known error says.", "At Zr, Ir, Pd and Zn, a coarser mesh of k-points may change the gradient by up to a quarter, or by 0.04 × 10²¹ V/m² where it is small.", "Where the asymmetry is near 1, Vzz's sign and axis say little."]}, "run_times": {"this_property": ["Our DFT code, r²SCAN single point with electric field gradients (9 atoms, 2,904 k-points): 3.1 min on 4 vCPUs (Intel Xeon).", "Our DFT code, r²SCAN single point with electric field gradients on a coarser k-mesh as a check (9 atoms, 1,425 k-points): 61 s on 4 vCPUs (Intel Xeon).", "Our DFT code, r²SCAN single point (9 atoms, 686 k-points): 46 s on 4 vCPUs (AMD EPYC).", "Together these used 19 vCPU-minutes."]}}